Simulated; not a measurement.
{"formula": "Cs2CuCl5", "space_group": "I4mm", "property": "spin–orbit splittings at the band edges", "method": {"name": "r²SCAN with spin–orbit coupling", "program": "dft", "known_error": "In our tests on 11 semiconductors with no atom heavier than tellurium, r²SCAN's split-off energies were typically 5% under the measured ones (in Carrier and Wei, arXiv:cond-mat/0403409), while its gaps are usually too narrow, and its spin splittings have had only one test against measurement (Sakano et al., arXiv:1205.3005)."}, "notes": ["The bands, and so the gap, were made self-consistent with spin–orbit coupling, with no atom moved.", "Coordinates of k are in the reciprocal axes of the conventional cell."], "caution": "The crystal's structure or ground state is in some doubt; see the notes after the results.", "values": {"r²SCAN_gap_without_the_coupling_eV": 0.39, "r²SCAN_gap_with_the_coupling_eV": 0.38, "valence_top_at": "Γ", "conduction_bottom_at": "zone-boundary point k = (0.5, 0.5, 0.5)", "valence_spin_splitting_meV": 0, "valence_spin_splitting_coefficient_α_eV_Å": "under 0.05", "conduction_spin_splitting_meV": 0}, "structure": {"cell": {"a": 7.074, "c": 9.936}, "sites": [["Cs", "4b", 0, 0.5, 0], ["Cu", "2a", 0, 0, 0.2249], ["Cl", "2a", 0, 0, 0.9645], ["Cl", "8c", 0.2195, 0.2195, 0.2527]], "relaxed_in": "r²SCAN+rVV10", "starting_structure": "a calculated one from the Alexandria database"}, "ground_state": {"method": "r²SCAN+rVV10", "program": "dft", "energy_above_hull_meV_per_atom": 36, "magnetic_order": "none"}, "notes_on_the_results": {"notes": ["Without the coupling, neither edge is a threefold level that lies clear of the other bands, so no split-off energy is given.", "Spins at the valence edge: the band's two branches lie within 1 meV of each other. Near Γ they have no splitting that is linear in k, or one with a coefficient under 0.05 eV Å. The fit gives about 0.039, which is too small to be resolved here.", "Spins at the conduction edge: the band's two branches lie within 1 meV of each other. The edge is a valley away from the k-points at which time reversal makes them meet, so it has no linear coefficient.", "The remaining notes are on the crystal's structure and ground state.", "In r²SCAN+rVV10, a gap as narrow as this crystal's is often half the real one, or less."]}, "run_times": {"this_property": ["r²SCAN single point, 2 runs (8 atoms): 14 s (192 k-points) and 16 s (75 k-points) on 4 vCPUs (Intel Xeon).", "r²SCAN single point with band energies, 2 runs (8 atoms, 5×5×5 k-mesh): 18 s (bands at 7 k-points) and 38 s (bands at 60 k-points) on 4 vCPUs (Intel Xeon).", "r²SCAN+SOC single point with band energies (8 atoms, 75 k-points, with a search for the band edges over many further k-points): 13 s on 16 vCPUs (AMD EPYC).", "Together these used 9.2 vCPU-minutes."]}}